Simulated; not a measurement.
{"formula": "Ac2PaNpN6", "space_group": "P2_1/c", "property": "Bader charges", "method": {"name": "r²SCAN, with Bader's analysis of the density", "program": "our DFT code", "known_error": "In our tests on over 100 crystals, our DFT code's and VASP's mean charges of an element differed by 0.01 e in the median, and by about 0.3 e at most, in perchlorates, where our DFT code's match a calculation with all the electrons."}, "notes": ["A Bader charge is not an oxidation state: in a salt it's usually smaller, and in an alloy it also counts how the atoms share the space.", "Our own script averages the atoms' charges, and gives any maximum of the density on a bond between two like atoms of a non-metal or metalloid to those atoms.", "The values leave out spin–orbit coupling.", "The remaining notes are on the crystal's structure and ground state.", "Few compounds of Pa have been made, so a missing competing phase is likelier than usual.", "With spin–orbit coupling a gap in r²SCAN is usually too narrow, so it needn't be nearer the real one than the gap without."], "caution": "The crystal's structure or ground state is in some doubt; see the notes after the results.", "values": {"mean_charges_e": {"Ac": 2.11, "Pa": 2.53, "Np": 2.42, "N": -1.53}, "mean_basin_volumes_Å3": {"Ac": 22.0, "Pa": 15.9, "Np": 13.8, "N": 14.3}}, "structure": {"cell": {"a": 6.106, "b": 6.079, "c": 10.529, "beta": 125.3}, "sites": [["Ac", "4e", 0.2562, 0.0222, 0.7505], ["Pa", "2a", 0, 0, 0], ["Np", "2d", 0.5, 0, 0.5], ["N", "4e", 0.1832, 0.0138, 0.2597], ["N", "4e", 0.2753, 0.7104, 0.0394], ["N", "4e", 0.3241, 0.226, 0.0421]], "relaxed_in": "r²SCAN", "starting_structure": "a calculated one from the Alexandria database"}, "ground_state": {"method": "r²SCAN", "program": "our DFT code", "energy_above_hull_meV_per_atom": 24, "magnetic_order": "none"}, "notes_on_the_results": {"notes": ["The remaining notes are on the crystal's structure and ground state.", "In r²SCAN, a gap as narrow as this crystal's is often half the real one, or less.", "Spin–orbit coupling takes the ground state's density of states at the Fermi level from 0.00 to 0.48 per eV per atom."]}, "run_times": {"this_property": ["Our DFT code, r²SCAN single point with Bader charges (20 atoms, 108 k-points): 86 s on 16 vCPUs (Intel Xeon)."]}}